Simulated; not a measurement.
{"formula": "Ag2BiO3", "space_group": "Pnn2", "property": "relaxed structure and formation energy", "method": {"name": "r²SCAN", "program": "dft", "known_error": "On oxides and halides in our tests, it missed measured formation enthalpies by 0.07 eV per atom and volumes by 1% on average. Its competing phases and elements may have used any of our builds. Put on one zero, their energies agreed within 0.13 meV per atom in nine of ten, but about one magnetic run in fifty ended in another state."}, "notes": ["A learned potential took the relaxation's first steps, and DFT finished it. No distortion of lower symmetry was looked for, except any that an order of spins or orbitals brings, so the crystal may be unstable against one.", "The values with spin–orbit coupling rest on a further run, with no atom moved. All the others leave it out. In our tests on four compounds of Pb, formation energies lay 0.12 eV per atom below measured enthalpies on average without the coupling, and 0.03 below with it.", "The hull is built from a list of measured and predicted phases of these elements, in the same method. Most of those were relaxed by a learned potential and then loosely by DFT, which in a few left the potential's cell as it was.", "In our tests the cohesive energies of 22 transition metals missed by 0.4 eV per atom on average, and a compound carries its elements' errors in proportion.", "Without spin–orbit coupling, which lowers free atoms of Tl, Pb, Bi and Po, the cohesive energy is too high.", "A label such as Ag1 counts that element's sites, in the structure's order.", "The formation energy is relative to fcc Ag, rhombohedral Bi and O₂ molecules.", "r²SCAN puts Cu's and Ag's filled d levels too high, so such a compound's gap is typically 0.8 to 1.5 eV too narrow, and can close."], "values": {"formation_energy_eV_per_atom": -0.641, "energy_above_hull_meV_per_atom": 0, "cohesive_energy_eV_per_atom": 3.4, "band_gap_eV": 0.97, "gap_is_direct": true, "least_direct_gap_eV": 0.97, "density_g_per_cm3": 8.6, "volume_Å3_per_atom": 15.22, "magnetic_order": "none", "formation_energy_with_spin_orbit_eV_per_atom": -0.559, "band_gap_with_spin_orbit_eV": 0.93, "least_direct_gap_with_spin_orbit_eV": 0.93, "dimensions_of_bonding": 3, "is_polar": true, "nearest_neighbours_Å": {"Bi–O": 2.09, "Ag–O": 2.12}, "neighbours": {"Ag1": "3 O (1 at 2.21, 1 at 2.26 and 1 at 2.28 Å) and 5 Ag at 3.12 to 3.27 Å [AgO₃ trigonal plane]", "Ag2": "4 O (2 at 2.12 to 2.13 and 2 at 2.88 to 3.12 Å, the nearest two 177° apart) and 3 Ag (1 at 2.98, 1 at 3.06 and 1 at 3.12 Å) [1 more O at 3.27 Å]", "Bi1": "6 O (4 at 2.33 and 2 at 2.34 Å)", "Bi2": "6 O (2 at 2.09 and 4 at 2.18 Å) [BiO₆ octahedron, angles 76 to 101°]", "O1": "2 Bi at 2.09 and 2.33 Å and 2 Ag at 2.21 and 2.88 Å", "O2 and O3": "2 Ag at 2.12 to 2.28 Å and 2 Bi at 2.18 to 2.34 Å"}, "shortest_distances_of_other_pairs_Å": {"Ag–Bi": 3.54, "Bi–Bi": 3.63}, "lowest_mixture_of_other_formulas": [{"formula": "Ag25Bi3O18", "space_group": "P-3", "share_of_atoms": 0.469, "formation_energy_eV_per_atom": -0.352, "structure_is_from": "the Materials Project"}, {"formula": "Bi4O7", "space_group": "P-1", "share_of_atoms": 0.374, "formation_energy_eV_per_atom": -1.197, "structure_is_from": "the Materials Project"}, {"formula": "AgO", "space_group": "P2_1/c", "share_of_atoms": 0.157, "formation_energy_eV_per_atom": -0.156, "structure_is_from": "the Materials Project"}], "energy_above_that_mixture_meV_per_atom": -3}, "measured": ["Measured at an unlisted temperature: a = 5.983 Å, b = 6.324 Å and c = 9.576 Å (Oberndorfer et al., Solid State Sciences, 2006; COD 1509761). The relaxed volume is 0.8% larger. In the measured cell, the relaxed fractional coordinates put every atom within 0.04 Å of its measured place.", "The measured optical gap is about 1.25 eV, at an unstated temperature, by spectroscopic ellipsometry, on a polycrystal, taken here to be of the form with space group Pnn2 (Oudah et al., arXiv:2106.09075, 2021).", "Measured: band gap 1.25 eV (orthorhombic Pnn2, ceramic, spectroscopic ellipsometry).", "Measured: volume 15.10 Å³/atom (diffraction)."], "structure": {"cell": {"a": 6.041, "b": 6.302, "c": 9.595}, "sites": [["Ag", "4c", 0.0278, 0.2532, 0], ["Ag", "4c", 0.2467, 0.0011, 0.2569], ["Bi", "2a", 0, 0, 0.6459], ["Bi", "2b", 0, 0.5, 0.3554], ["O", "4c", 0.1085, 0.7139, 0.5075], ["O", "4c", 0.1738, 0.6844, 0.1968], ["O", "4c", 0.1969, 0.8214, 0.8186]], "relaxed_in": "r²SCAN", "before_relaxation": {"source": "a measured one from the Crystallography Open Database", "space_group": "Pnn2", "cell": {"a": 5.983, "b": 6.324, "c": 9.576}, "sites": [["Ag", "4c", 0.0256, 0.2488, 0], ["Ag", "4c", 0.2472, 0.0016, 0.2548], ["Bi", "2a", 0, 0, 0.6428], ["Bi", "2b", 0, 0.5, 0.351], ["O", "4c", 0.108, 0.7097, 0.5043], ["O", "4c", 0.1704, 0.6805, 0.1962], ["O", "4c", 0.1954, 0.8234, 0.8164]]}}, "notes_on_the_results": {"notes": ["Through its 3 O, Ag1 shares corners with 4 Ag (Ag–O–Ag 69 to 100°) and 6 Bi. Through its 4 O, Ag2 shares edges with 2 Bi, and corners with 6 Ag (Ag–O–Ag 69 to 146°) and 4 Bi. Through its 6 O, each Bi shares edges with 2 Ag and 2 Bi, and corners with 10 Ag and 2 Bi (Bi–O–Bi 144°).", "Another structure of this formula, a measured one (COD 1509763) in space group Pc, is level with the crystal, and has nearly the same volume.", "The relaxed crystal is itself among the listed phases, one from the Materials Project, and the Materials Project or the COD lists a sample in its space group.", "No lower state came from starting with parallel or opposed spins.", "The band gap is direct, at the zone-boundary point k = (0.5, 0.5, 0.5). Here k is in the reciprocal axes of the conventional cell."]}, "run_times": {"relaxation_and_ground_state": ["The learned potential PET-MAD, first guess at the structure, which DFT may not use (24 atoms): 14 s on 4 vCPUs (Intel Xeon).", "r²SCAN single point, 5 runs (24 atoms): from 14 s (18 k-points, light settings) to 51 s (96 k-points) on 4 vCPUs (AMD EPYC), summing to 2.2 min.", "r²SCAN relaxation (24 atoms, 24 k-points, 7 steps): 12 s on 16 vCPUs (AMD EPYC).", "r²SCAN single point with band energies (24 atoms, 24 k-points, bands at 68 k-points): 25 s on 16 vCPUs (AMD EPYC).", "r²SCAN single point with band energies (24 atoms, 24 k-points, bands at 4 k-points): 23 s on 4 vCPUs (AMD EPYC).", "r²SCAN+SOC single point with band energies (24 atoms, 18 k-points, bands at 12 k-points): 42 s on 16 vCPUs (AMD EPYC).", "Together these used 32 vCPU-minutes."]}}